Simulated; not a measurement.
{"formula": "Nb5Au4Si4", "space_group": "I4/m", "property": "Mössbauer parameters", "of": {"nucleus": "197Au"}, "method": {"name": "r²SCAN", "program": "dft", "known_error": "Those of linear gold(I) were 11 to 38% too small, and those of square-planar gold(III) up to 1.9 mm/s off, most of all where the measured one is near zero."}, "notes": ["Spin–orbit coupling is left out, which can move the gradients at and beside Au. In our tests it moved some heavy elements' by next to nothing, and Bi's in Bi₂Se₃ by over half."], "values": {"sites": {"Au": {"isomer_shift_mm_per_s": null, "quadrupole_splitting_mm_per_s": -0.87, "Vzz_1e21_V_per_m2": -8.23, "asymmetry": 0.04, "Vzz_axis": "at right angles to c (towards a neighbouring Si)"}}}, "structure": {"cell": {"a": 10.693, "c": 3.718}, "sites": [["Nb", "2a", 0, 0, 0], ["Nb", "8h", 0.314, 0.3788, 0], ["Au", "8h", 0.1145, 0.6002, 0], ["Si", "8h", 0.0586, 0.2383, 0]], "relaxed_in": "r²SCAN", "starting_structure": "a guess, made by putting other elements into another crystal's structure, and relaxing or resizing it with learned potentials"}, "ground_state": {"method": "r²SCAN", "program": "dft", "energy_above_hull_meV_per_atom": 60, "magnetic_order": "none"}, "notes_on_the_results": {"notes": ["The parameters are for atoms at rest. Velocities are for the γ ray of 77.3 keV. The splitting has the sign of eQVzz, for the ground level's tabulated quadrupole moment Q of +547 mb (Stone, IAEA, INDC(NDS)-0833, 2021).", "At Au the isomer shift comes out as +2.11 mm/s.", "By Löwdin's projections in the DFT code, Au's d orbitals hold 9.57 electrons, and dxy + dx²−y² − (dxz + dyz)/2 − dz² is +0.05, with z along the axis of Vzz. These counts move charge from anions to cations, so they compare only between sites with like neighbours, and to about 0.03 electron. A positive imbalance makes Vzz more positive, but uneven p orbitals, which aren't counted, often outweigh it.", "The isomer shift is against a source in Pt, from the density at the nucleus by a straight line that is fitted to the measured shifts of 12 sites. It misses those by nearly a fifth of their range, so the shift isn't given as a value."]}, "run_times": {"this_property": ["r²SCAN single point with electric field gradients (13 atoms, 1,029 k-points): 51 s on 4 vCPUs (Intel Xeon).", "r²SCAN single point with electric field gradients on a coarser k-mesh as a check (13 atoms, 648 k-points): 40 s on 4 vCPUs (Intel Xeon).", "r²SCAN single point (13 atoms, 648 k-points): 10 s on 16 vCPUs (AMD EPYC).", "Together these used 8.7 vCPU-minutes."]}}